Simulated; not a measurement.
{"formula": "Cs3Sb2Cl9", "space_group": "P-3m1", "property": "relaxed structure and ground state", "method": {"name": "r²SCAN0", "program": "dft", "in_general": "The crystal is relaxed with density functional theory in a plane-wave PAW code, using r²SCAN0, a hybrid of r²SCAN with a quarter of exact exchange, with spin. DFT starts from a learned potential's guess (PET-MAD or PET-OMat) where that lies near the starting structure, and from the starting structure too where the guess goes far. A few collinear magnetic orders are tried wherever a moment survives, and the relaxation keeps the starting symmetry unless such an order lowers it. All this is at 0 K, for perfectly ordered crystals, without zero-point energy, spin–orbit coupling, a Hubbard U or long-range dispersion forces. Here r²SCAN relaxes each crystal first and searches its magnetic orders. r²SCAN0 then relaxes it again on a coarser k-mesh, and its energy is corrected to the usual mesh by the change that r²SCAN shows between the two. In HSE06, where we tested it, that leaves an error of about 2 meV per atom in an insulator, and up to 20 in a metal. Where both functionals give a crystal no moments and a gap of over 0.15 eV, and r²SCAN shows that the coarser mesh displaces its structure, that is corrected in the same way.", "caveats": ["r²SCAN0 is meant for wide gaps. In our tests, those that it put under 5 eV were 0.8 eV too wide on average."]}, "values": {"volume_Å3_per_atom": 33.83, "density_g_per_cm3": 3.37, "formation_energy_eV_per_atom": -1.634, "band_gap_eV": 3.79, "least_direct_gap_eV": 3.98, "magnetic_order": "none"}, "structure": {"cell": {"a": 7.667, "c": 9.303}, "sites": [["Cs", "1a", 0, 0, 0], ["Cs", "2d", "1/3", "2/3", 0.3271], ["Sb", "2d", "1/3", "2/3", 0.8117], ["Cl", "3e", 0.5, 0, 0], ["Cl", "6i", 0.1778, 0.8222, 0.6635]], "relaxed_in": "r²SCAN0", "starting_structure": "a measured one from the Crystallography Open Database", "before_relaxation": {"space_group": "P321", "cell": {"a": 7.633, "c": 9.345}, "sites": [["Cs", "1a", 0, 0, 0], ["Cs", "2d", "1/3", "2/3", 0.3241], ["Sb", "2d", "1/3", "2/3", 0.8139], ["Cl", "3e", 0.4706, 0, 0], ["Cl", "6g", 0.1517, 0.7947, 0.6781]]}}, "measured": ["Measured at an unlisted temperature, in space group P321: a = 7.633 Å and c = 9.345 Å (Zeitschrift für Kristallographie 134, 142, 1971; COD 8104220). The relaxed volume is 0.4% larger. The relaxed crystal is more symmetric than the measured one: its cell's shape differs by strains of up to 0.6%, and its atoms are displaced by up to 0.25 Å."], "notes_on_the_results": {"notes": ["Relaxed Cs₃Sb₂Cl₉: space group P-3m1, 14 atoms in the primitive cell, 33.83 Å³ per atom, 3.37 g/cm³", "The crystal began in space group P321 with 14 atoms in the primitive cell, and ended within 0.03 Å of this higher symmetry.", "Neighbours: Cs1 has 12 Cl (6 at 3.83 and 6 at 3.92 Å) [CsCl₁₂ cuboctahedron]. Cs2 has 12 Cl (3 at 3.75, 3 at 3.76 and 6 at 3.84 Å) [CsCl₁₂ cuboctahedron]. Sb has 6 Cl (3 at 2.48 and 3 at 2.82 Å). Cl1 has 2 Sb at 2.82 Å (180° apart) and 4 Cs (2 at 3.76 and 2 at 3.83 Å). Cl2 has 1 Sb at 2.48 Å and 4 Cs (1 at 3.75, 2 at 3.84 and 1 at 3.92 Å).", "DFT ends in this structure both from the starting structure and from a learned potential's guess. Those two relaxations were in r²SCAN, from whose result r²SCAN0 went on.", "Formation energy: −1.634 eV per atom, from bcc Cs (space group Im-3m), rhombohedral Sb (space group R-3m) and Cl₂ molecules.", "Magnetism: no moments.", "r²SCAN had relaxed the crystal to 33.85 Å³ per atom.", "The first relaxation, in r²SCAN, raised the starting structure's symmetry, so r²SCAN0 began with the higher symmetry.", "Band gap (r²SCAN0): 3.79 eV, indirect, from Γ to A. The least direct gap is 3.98 eV, at Γ. On this structure r²SCAN's gap is 2.53 eV, and its least direct gap is 2.70 eV. r²SCAN0 is meant for wide gaps. In our tests, those that it put under 5 eV were 0.8 eV too wide on average."]}, "run_times": {"this_calculation": ["r²SCAN single point, 4 runs (14 atoms): from 13 s (18 k-points) to 22 s (18 k-points, spin-polarised) on 4 vCPUs, summing to 72 s.", "r²SCAN relaxation, 2 runs (14 atoms, 18 k-points): 22 s (7 steps) and 29 s (8 steps) on 4 vCPUs (AMD EPYC).", "r²SCAN relaxation (14 atoms, 100 k-points, 2 steps): 9 s on 16 vCPUs (Intel Xeon).", "r²SCAN0 relaxation (14 atoms, 18 k-points, 7 steps): 2.2 min on 16 vCPUs (AMD EPYC).", "r²SCAN single point with band energies, 2 runs (14 atoms, 18 k-points): 8 s (bands at 7 k-points) and 15 s (bands at 24 k-points) on 4 vCPUs (AMD EPYC).", "r²SCAN0 single point (14 atoms, 18 k-points): 18 s on 16 vCPUs (AMD EPYC).", "Together these used 52 vCPU-minutes."]}}